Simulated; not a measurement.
{"property": "core-level binding energies and their shifts (XPS)", "surface": "β-Si₃N₄(10-10) with 4.5 NH₂ and 4.5 NH per nm²", "species": "WF6 (tungsten hexafluoride), adsorbed whole. Its W is bonded to 1 N of the surface. It accepts 3 hydrogen bonds. Within the slab 1 N–H bond opened and 1 N–H bond formed.", "structure_from": "r²SCAN+rVV10 in our DFT code relaxed it, after a search with a learned potential. It's the lowest structure found in which the adsorbate stays whole, and its reactions, which may lead lower, weren't searched for. In that functional it lies at -1.27 eV from the clean slab and the free adsorbate.", "series": ["Core levels after adsorption of WF6 on NHx-ended silicon nitride, changing its form and face"], "slab": "The slab was cut from the bulk crystal, with six planes of Si. Its lowest layers are held at the bulk's places, and their cut bonds are capped with H. Its top was annealed with the learned potential PET-MAD-S 1.6, and r²SCAN+rVV10 then chose among several forms. Here its cell has 36 Si, 54 N, 30 H, W and 6 F in all, on 1.32 nm², which makes 0.76 of the added species per nm².", "definition": "A binding energy is the energy that takes one electron out of that atom's core shell, with the other electrons relaxed and the nuclei held, as in the main line of an X-ray photoelectron spectrum (XPS). It counts from the clean face's vacuum level, with the substrate's own lines held where they are on the clean face, as spectra are aligned in practice. A measured spectrum counts from the sample's Fermi level, and so lies several eV lower, so it's the distances between the lines here, the substrate's included, that compare with one. A shift is this line less the other, so that a positive one is a higher binding energy. Its initial-state part is the change in the depth of the shell's Kohn–Sham level without a hole, and its final-state part is the rest, which is negative where the hole is better screened. Satellites, multiplets and vibrations are left out.", "method": "Plane-wave PAW DFT in VASP 6.6.1, in r²SCAN, HSE06 and PBEsol, all on that one structure, with a cutoff of 450 eV, real-space projectors, Gaussian smearing of 0.05 eV, the Γ point, and the Coulomb kernel cut off across the vacuum. The PAW files are Si_GW, N_GW, H, W_sv_GW and F. Each energy is the difference of two self-consistent total energies, with and without the hole (ΔSCF). The hole is spherical and has no spin, and the rest of the core is frozen. The runs have no spin. The electron leaves the slab. Our own classical correction turns the thin slab, with a hole in every cell, into a thick solid with one hole. It treats the hole as a charge in a layered dielectric (after Komsa and Pasquarello, Phys. Rev. Lett. 110, 095505, 2013), whose permittivity is the slab's own answer to a field in r²SCAN. With a hole the bands' fillings are held, with few or no empty bands, so VASP's warnings of too few bands and of their order are expected. The energy is minimised until a step gains under 3 meV, or for at most 16 steps (twice, if those still gain over 30), in PBEsol from the ground state's orbitals, and then in each other functional from the last one's. That aims at the state which grows out of the ground state, though where the hole pulls an empty level down, electrons can drift into it. Charges are Bader's, from critic2, and count the hole's own. They're only a rough guide to a shift, since a hole makes its atom's basin swell, and the border between two atoms of one element moves easily. So a species' gain of Bader electrons overstates what the hole draws from the slab, most of all where its atom is bonded to the surface. A bond here is a distance within about 0.4 Å of the sum of two covalent radii.", "scale": "The calculation gives only differences, so each functional is made to match one measured line of each element, which no shift depends on: W 4f7/2 at 31.4 eV from the Fermi level in tungsten (as given by the X-Ray Data Booklet), with HSE06 made to match r²SCAN on a smaller cell of it; F 1s at 694.31 eV in HF gas (as given by Beach, 1985); N 1s at 405.52 eV in NH3 gas (as given by Jana and Herbert, 2023); Si 2p3/2 at 107.1 eV in SiH4 gas (our estimate from the 107.3 eV that Ozaki et al., 2016 give for Si 2p, which we take for the doublet's centre).", "known_errors": "Our lab check was on OH, water and small molecules on oxides, half of them on TiO₂. r²SCAN missed 14 measured shifts between two lines of one element in one sample by 0.30 eV on average, or 11% of their mean size (HSE06 by 0.31 eV and PBEsol by 0.29 eV), and by 1.1 at most, and had the right sign in 14 of the 14 of 0.2 eV or more. It missed 4 distances between lines of unlike elements by 0.34 eV on average, or 0.16% (HSE06 by 0.26 eV and PBEsol by 0.53 eV), and by 0.5 at most. That met our own marks. It had no case like this one, with such a species on this sort of substrate, so these values' errors may be larger. A transition metal's own line in a compound is less sure: r²SCAN missed 6 measured shifts of Ti, Cr, Fe and Co between gases by 0.45 eV on average, or 18% (HSE06 by 0.30 eV). The scale of W is set in a metallic crystal, and carries over to other materials less well. On such scales r²SCAN's binding energies of gases were off from measurements by -0.1 to +0.1 eV for Sn, -1.2 to -0.3 eV for Ti, -1.1 to -0.3 eV for Cr, +0.3 to +0.4 eV for Fe and +0.2 to +0.9 eV for Co (at most 0.3%), and no other element was tested. A distance between such a line and another element's has that error too, and shifts between like compounds should be surer. On the molecules by which we chose the PAW files, r²SCAN's shifts differed on average from those of all-electron PySCF, whose whole core relaxes, by 0.07 eV for W (1%; 4 molecules; 0.03 eV in the final-state part alone), 0.03 eV for F (3%; 8 molecules; 0.01 eV in the final-state part alone), 0.04 eV for N (1%; 8 molecules; 0.02 eV in the final-state part alone) and 0.18 eV for Si (7%; 6 molecules; 0.11 eV in the final-state part alone). In tests on a few insulators and semiconductors, a line moved by 0.03 eV on average and 0.16 at most with the holes twice as far apart, at the same coverage (21 holes, in PBEsol); by 0.03 eV on average and 0.10 at most with a thicker slab (9 holes, in PBEsol); by 0.01 eV on average and 0.08 at most with a finer k-mesh (15 holes, in PBEsol); by 0.03 eV on average and 0.13 at most with a cutoff of 600 eV and exact projectors (9 holes, in r²SCAN). Between our thin slabs of one compound, the distance of the substrate's own lines from each other varies by up to about 0.4 eV (0.7 in SrTiO₃). No shift of a surface species from a free molecule was checked against measurements, and such a one also has the error of the face's vacuum level. The lines are for this coverage, and include the field of the species in the other cells. In three PBEsol tests outside metals, a quarter of the coverage moved a line by 0.14 to 0.37 eV, or 14 to 27% of the species' change to the vacuum level. A line also depends on its structure: bonds 0.02 Å shorter moved one molecule's Hf 4f by 0.22 eV.", "substrate": {"about": "Its own lines are of a hole on one atom near the clean slab's middle, which is only 4 Å under its outermost atoms, moved by their initial-state shifts to the mean of that element's atoms there.", "binding_energy_eV": {"Si 2p3/2": {"r²SCAN": 105.57, "HSE06": 105.59, "PBEsol": 105.45}, "N 1s": {"r²SCAN": 401.35, "HSE06": 401.4, "PBEsol": 401.47}}, "electronic_permittivity_in_the_slab's_middle_in_r²SCAN": 3.7, "change_of_the_vacuum_level_from_the_clean_face's_in_r²SCAN_eV": 1.29}, "lines": [{"line": "W 4f7/2", "atom": "W1", "which_is": "W in WF6, bonded to 6 F, and to N of the surface", "atoms_like_it_with_itself": 1, "bond_lengths_ang": {"F": [1.88, 1.88, 1.89, 1.89, 1.94, 1.98], "surface N": [1.99]}, "height_over_the_clean_face's_outermost_heavy_atom_ang": 1.4, "binding_energy_eV": {"r²SCAN": null, "HSE06": null, "PBEsol": null}}, {"line": "F 1s", "atom": "F2", "which_is": "F in WF6, bonded to W", "atoms_like_it_with_itself": 6, "bond_lengths_ang": {"W": [1.88]}, "height_over_the_clean_face's_outermost_heavy_atom_ang": 2.2, "doubt": "Its energy was slow to settle, probably as electrons drifted into a level that the hole pulls down. So every functional's value may include some or all of that transfer, and a measured line may be split, or lie higher. ", "binding_energy_eV": {"r²SCAN": 688.87, "HSE06": 688.89, "PBEsol": 688.86}, "shifts": [{"from": "free WF6's F bonded to W", "eV": {"r²SCAN": -4.53, "HSE06": -4.56, "PBEsol": -4.48}, "initial-state_part_in_r²SCAN_eV": -3.33, "final-state_part_in_r²SCAN_eV": -1.2}], "in_r²SCAN": {"bader_charge_without_and_with_the_hole_e": [-0.61, 0.04], "species'_gain_of_bader_electrons_with_the_hole": 0.3, "range_of_the_like_atoms'_initial-state_shifts_from_this_one_eV": [-0.13, 0.25], "correction_for_the_hole's_images_already_included_eV": 2.56}}, {"line": "N 1s", "atom": "N3", "which_is": "surface N bonded to H and Si, and to W of the species", "atoms_like_it_with_itself": 1, "bond_lengths_ang": {"H": [1.02], "Si": [1.75], "species W": [1.99]}, "height_over_the_clean_face's_outermost_heavy_atom_ang": 0.0, "binding_energy_eV": {"r²SCAN": 402.01, "HSE06": 402.1, "PBEsol": 402.07}, "shifts": [{"from": "the substrate's own line", "eV": {"r²SCAN": 0.66, "HSE06": 0.69, "PBEsol": 0.59}, "initial-state_part_in_r²SCAN_eV": 0.59, "final-state_part_in_r²SCAN_eV": 0.07}], "in_r²SCAN": {"bader_charge_without_and_with_the_hole_e": [-1.61, -1.4], "correction_for_the_hole's_images_already_included_eV": 2.38}}, {"line": "N 1s", "atom": "N4", "which_is": "surface N bonded to 3 H and Si", "atoms_like_it_with_itself": 1, "bond_lengths_ang": {"H": [1.02, 1.03, 1.07], "Si": [1.83]}, "hydrogen_bonds": ["donated to N, 1.68 Å from the H", "donated to F, 1.74 Å from the H"], "height_over_the_clean_face's_outermost_heavy_atom_ang": 0.0, "binding_energy_eV": {"r²SCAN": 404.66, "HSE06": 404.71, "PBEsol": 404.53}, "shifts": [{"from": "the substrate's own line", "eV": {"r²SCAN": 3.31, "HSE06": 3.31, "PBEsol": 3.06}, "initial-state_part_in_r²SCAN_eV": 2.23, "final-state_part_in_r²SCAN_eV": 1.08}], "in_r²SCAN": {"bader_charge_without_and_with_the_hole_e": [-1.56, -1.48], "correction_for_the_hole's_images_already_included_eV": 2.29}}], "agreement_of_the_functionals": {"shifts_whose_sign_they_agree_on": 3, "shifts_whose_sign_they_disagree_on": 0, "their_mean_span": "0.14 eV, or 5% of the shifts' mean size"}, "clean_face's_top_atoms'_binding_energies_in_r²SCAN_eV": ["N bonded to 2 H and Si, 0.0 Å deep: 402.44", "N bonded to H and 2 Si, 2.2 Å deep: 401.51", "N bonded to 3 Si, 2.4 Å deep: 401.51"], "structure": {"about": "In Å, with z along the outward normal. The atoms with lines are numbered, and the rest of the species and the slab's nearest atoms follow.", "cell_ang": [[11.558, 0.0, 0.0], [-1.572, 11.451, 0.0], [0.0, 0.0, 22.0]], "atoms": ["W1 0.00 0.00 0.00", "F2 -1.28 -1.17 0.73", "N3 0.93 1.07 -1.39", "N4 -1.33 2.99 -1.45", "F -1.48 0.27 -1.29", "F 1.19 -1.21 0.82", "F -1.12 1.29 0.82", "F 0.20 -1.42 -1.31", "F 1.17 1.07 1.04", "H -0.53 3.25 -0.88", "H 1.67 1.60 -0.93", "H -1.55 2.01 -1.21", "H -2.17 3.60 -1.21", "Si 1.08 1.20 -3.13", "Si -1.09 3.15 -3.26", "H 2.25 -1.41 -1.13", "H -0.52 -2.79 -2.72", "H -2.54 -1.04 -2.73", "N -3.28 4.84 -1.42", "N -2.16 1.97 -3.87", "N -1.64 4.73 -3.61", "N 0.55 2.81 -3.58", "N 2.73 0.90 -3.55", "N -0.47 -2.72 -3.72", "N 0.04 0.08 -3.89", "N -2.67 -0.81 -3.71", "H 3.59 -0.50 -0.76", "N 3.15 -1.07 -1.46", "H -2.78 5.59 -0.95", "Si -1.61 0.37 -4.32", "Si 0.58 -1.52 -4.33", "N 2.22 -1.83 -3.90", "Si -3.29 5.07 -3.16"]}, "run_times": ["the ground state of a slab in VASP, in PBEsol and then r²SCAN and then HSE06, with its answer to a field (127 atoms): 1,167 s on 16 vCPUs (AMD EPYC).", "a core hole of a slab in VASP, in PBEsol and then r²SCAN and then HSE06, 4 runs (127 atoms): 621 to 912 s each on 16 vCPUs (AMD EPYC, Intel Xeon)."]}